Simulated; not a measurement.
{"formula": "SrBi2O6", "space_group": "P-31m", "property": "barrier to an atom's migration", "of": {"atom": "O", "mechanism": "interstitial", "path": "the easiest"}, "method": {"name": "HSE06 in a supercell, on paths from nudged elastic bands in the learned potential PET-MAD", "program": "The DFT code, with UPET 0.3.1 and ASE 3.30 for the paths", "known_error": "In our tests on 21 barriers of charged defects in insulators, nearly all of them vacancies, HSE06 missed the measured one by 0.16 eV on average and was too low in 17, where r²SCAN missed by 0.13 eV; none of those defects was neutral."}, "notes": ["The barrier is the least energy, above the lowest form of one isolated interstitial, at which the hops that were found join into an endless path. The energy to make the interstitial, its binding to other defects, and zero-point motion are left out.", "The supercell has 54 atoms and repeats every 9.6 Å, with the crystal's lattice held. The supercell is neutral, but its interstitial may pass charge to the crystal's bands, and a real one may be charged. The lattice is r²SCAN's, and HSE06's own could give another barrier.", "The potential's own figures, the hops' lengths and the size corrections come from structures that the learned potential PET-MAD relaxed and DFT didn't. The potential was trained on r²SCAN.", "Each energy has its own size correction, for the strain between the defect and its periodic copies, which the potential finds in a cell of 324 atoms.", "HSE06 samples the supercell's whole zone with one special k-point.", "The limiting hop is that of DFT's path, and needn't be the one that sets the potential's own barrier.", "For such a defect a potential can be much farther from DFT than for a simple ion in a salt.", "The search follows a limited number of forms and hops, and can miss a lower path.", "Fixed settings of the search for hops, unless a run says otherwise: BFGS relaxes the defect's forms to 0.015 eV/Å or for 150 steps, whichever comes first. Each hop is first relaxed halfway along, in up to 5 of the roomiest ways past the atoms in between. Only hops that may bear on a barrier, and a few more, get a band, by one of those ways. Another way gets one only if its middle lies below that band's top, so a lower way can be missed. A band starts with 5 to 9 images between its ends, and has springs of 1 eV/Å² and the improved tangent. FIRE moves it to 0.3 eV/Å or for 25 steps, and then, with its top image climbing and looser limits for the others, to 0.04 eV/Å or for 80 steps. A band that passes a resting place is split there. A top image that hasn't settled is then moved on its own, by BFGS. A hop is given up if its ends relax to other places, if over 0.12 eV/Å is left on its top image, or if an atom jumps over 2.2 Å between images. In a larger cell BFGS relaxes each form and saddle to 0.01 eV/Å or for 110 steps, with a saddle kept from moving along its unstable mode, or along its band if none is found. It counts as lost there if its fastest atom's distance to one of its 4 nearest neighbours changes by over 0.3 Å. Any band still running 120 minutes into the search is stopped, and so is any relaxation at 180 minutes.", "Fixed settings of the denser bands in PET-MAD: up to 12 hops that still have no saddle, and may decide the easiest path or the barrier that was asked for, get such bands from two starts, and keep the lower. Those have 7 to 35 images between their ends, whatever number the run has set, and springs of 5 eV/Å². FIRE moves them whole for up to 250 steps, and only then do their top images climb, by BFGS. They are given up 220 minutes into the search, and in this potential the search's other two limits on time are 180 minutes longer than usual.", "Fixed settings of DFT's correction of a hop: it takes up to 10 quasi-Newton steps, which start from the potential's force constants and move no atom over 0.2 Å. They end once the next is predicted to change the energy by under 0.02 eV, or 0.06 after the last that is allowed, and that change is added. A saddle whose first forces reach 0.15 eV/Å (rms) is also tested by a step off it, if any step is left. HSE06 takes its own such steps after the semilocal functional's, from that one's geometry and force constants wherever it has settled the cell.", "The values leave out spin–orbit coupling.", "The remaining notes are on the crystal's structure and ground state.", "The gap in r²SCAN is typically 20 to 30% too narrow, by our tests."], "caution": "Some of these results are doubtful; see the notes after them.", "values": {"barrier_eV": 1.84, "hops_calculated_in_DFT": [{"between": "form D and form D", "length_Å": 1.17, "direction": "along ⟨1 −1 0⟩", "saddle_above_the_lowest_form_eV": 1.84}, {"between": "form B and form C", "atoms_move_by_Å": [2.06, 0.87], "saddle_above_the_lowest_form_eV": 1.85}, {"between": "form D and form D", "length_Å": 1.18, "saddle_above_the_lowest_form_eV": 1.86}, {"between": "form B and form B", "atoms_move_by_Å": [2.12, 0.87, 0.87], "saddle_above_the_lowest_form_eV": 1.89}, {"between": "form D and form D", "length_Å": 1.66, "saddle_above_the_lowest_form_eV": 2.17}], "energy_above_the_lowest_form_eV": {"form A": 0.0, "form B": 0.03}, "neighbours_of_the_moving_atom": {"at_the_limiting_saddle": "1 Sr at 2.29 Å, 2 Bi at 2.62 to 2.72 Å and 2 O at 1.84 Å", "nearest_other_atom_there": "O at 2.66 Å", "nearest_Sr_there_had_they_not_moved": "2.03 Å"}, "size_correction_in_the_barrier_eV": 0.02, "by_the_learned_potential_alone": {"barrier_eV": 1.38, "energies_along_the_limiting_hop_without_size_correction_eV": [0.58, 0.6, 0.61, 0.43, 0.22, 0.09, 0.03, 0.07, 0.22, 0.5, 0.87, 1.39, 1.5, 0.9, 0.69, 0.6, 0.58], "limiting_hop_bows_by_Å": 1.0}}, "structure": {"cell": {"a": 5.571, "c": 5.369}, "sites": [["Sr", "1a", 0, 0, 0], ["Bi", "2d", "1/3", "2/3", 0.5], ["O", "6k", 0.3706, 0, 0.2831]], "relaxed_in": "r²SCAN", "starting_structure": "a measured one from the Crystallography Open Database"}, "ground_state": {"method": "r²SCAN", "program": "dft", "energy_above_hull_meV_per_atom": 21, "magnetic_order": "none"}, "notes_on_the_results": {"notes": ["As the potential relaxes it, without DFT, the interstitial can rest in several forms. Form A is at (0.10, 0.49, 0.18), with 1 Bi at 2.15 Å and 1 O at 1.42 Å. Form B, which is 0.05 eV higher, is a pair of O atoms 1.42 Å apart, in place of one on a site of O. Form C, which is 0.24 eV higher, is at (0.00, 0.46, 0.07), with 1 O at 1.41 Å. Form D, which is 0.61 eV higher, is at (0.00, 0.12, 0.41), with 1 O at 1.41 Å.", "The path also needs 2 other kinds of hop, with lower saddles, which this calculation left to the potential.", "In the potential, and before any correction for the cell's size, the limiting hop has a resting place on the way, 1.47 eV below the saddle.", "For comparison, r²SCAN by the DFT code puts the limiting saddle 1.52 eV above the same form of the interstitial, with the same correction for the cell's size, where HSE06 has 1.84. r²SCAN's forces were already small for the interstitial, which it left as the potential had relaxed it.", "The interstitial and the saddle were both started with a spin, and ended with none.", "On the interstitial as the potential had relaxed it, HSE06 found forces of 0.36 eV/Å (rms), and took 1 step, which moved atoms by up to 0.17 Å. On the saddle as r²SCAN had relaxed it, HSE06 found forces of 0.35 eV/Å (rms), and took 1 step, which moved atoms by up to 0.15 Å.", "Of 13 candidate hops, the potential has a finished band for 10. The search dropped 2 of the 13 beforehand, for lying over about 5 eV halfway or for sliding to another resting place. With no correction for the cell's size, it has the limiting hop's top at 1.50 eV. The lowest hops that this calculation left to the potential are one from form B to form C, in which the interstitial only turns in place, 2 atoms moving by 0.99 and 0.84 Å, with its top at 0.43 eV; one from form C to form D, in which 2 atoms move together, by 1.55 and 1.23 Å, at 0.62 eV; one from form A to form D, in which 2 atoms move together, by 1.55 and 0.82 Å, at 0.62 eV. Those with no finished band include one from form A to form B, of 0.84 Å, whose roughly relaxed middle lies at 0.01 eV (though its saddle is probably over 0.06).", "In the supercell the potential has 1.37 eV for the saddle that limits its own easiest path, and on the same structures, with no atom moved, a second potential, PET-OMat, has 1.18 eV.", "The remaining notes are on the crystal's structure and ground state.", "Learned potentials relaxed some other structures of this formula and put them higher, and DFT didn't calculate them, so one may still be lower."]}, "run_times": {"this_property": ["HSE06 single point (9 atoms, 4×4×4 k-mesh): 11 s on 16 vCPUs (AMD EPYC).", "The learned potential PET-MAD, relaxations and nudged elastic bands for an interstitial's hops, then single points of the smaller cell in PET-OMat (55 atoms, at least 10 paths, minima and saddles relaxed again with 325 atoms): 85 min on 16 vCPUs (AMD EPYC).", "The learned potential PET-MAD, finite-difference Hessian to precondition DFT's steps, 7 runs (55 atoms): 38 to 45 s each on 4 vCPUs (AMD EPYC), summing to 4.9 min.", "r²SCAN single point, 9 runs (55 atoms, 1 k-point, spin-polarised): 25 to 30 s each on 4 vCPUs (AMD EPYC), summing to 4.4 min.", "HSE06 single point, 19 runs (55 atoms, 1 k-point, spin-polarised): 43 to 75 s each on 16 vCPUs (AMD EPYC), summing to 19 min.", "Together these used 28 vCPU-hours."]}}